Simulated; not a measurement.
{"formula": "Ba2CuO3", "space_group": "Immm", "property": "core-level shift in X-ray photoemission", "of": {"line": "Ba 3d", "reference": "barium, in space group 229"}, "method": {"name": "r²SCAN without spin–orbit coupling, with a core electron taken out of one atom in a supercell of 72 atoms, and the valence electrons relaxed (ΔSCF). Our own script subtracts the reference crystal's result", "program": "VASP 6.6.1, with our DFT code and pydefect 0.10.1 for a charged supercell's images", "known_error": "Our only tests on magnets were ten lines of Fe, Co, Ni, NiO, Co₃Sn₂S₂, CuBi₂O₄ and VN (to which r²SCAN gives moments), of which divalent Cu's lay 1.5 eV below the measured one, and the others from 0.7 below to 0.4 above, while in ionic oxides without moments most lines were about 1 eV too high."}, "notes": ["The spins were started in the crystal's antiferromagnetic order. The reference, barium, is calculated with no moments allowed, so any shift includes what the moments themselves do.", "The hole leaves the supercell charged. The screening part includes a correction of +0.27 eV for its periodic images, with the electrons' permittivity of 4.4 to 14.6 that our DFT code gives in PBEsol+U.", "Counted from the valence band's top, as the known error's measurements of such crystals are too, a shift tells as much of that top as of the atom's charge. Counted from the Fermi level, as most spectra are, the line would lie higher by up to that top's real distance from the conduction band. The top is r²SCAN's, whose error differs between kinds of state, so a small shift between two crystals with unlike tops may be the functional's.", "A positive shift is a higher binding energy than the reference's. The initial-state part is from the level's depth in the ground state, and the screening part is positive where the hole is screened less well than in the reference. Satellites, vibrations and surfaces are left out.", "The level's depth is from the crystal's own cell, and the screening part from two runs of the supercell with the same settings, with the hole and without. There the hole's atom is a species of its own, and the others may have softer PAW files.", "The reference was calculated at its measured structure.", "The remaining notes are on the crystal's structure and ground state.", "r²SCAN can choose the wrong magnetic order, or give one to a crystal that really has none."], "caution": "The crystal's structure or ground state is in some doubt; see the notes after the results.", "values": {"binding_energy_from_the_valence_band_top_eV": 778.68, "binding_energy_shift_eV": -1.82, "initial_state_part_eV": -3.27, "screening_part_eV": 1.44, "counted_from": "the valence band's top", "reference_counted_from": "the Fermi level"}, "structure": {"cell": {"a": 3.802, "b": 4.105, "c": 13.091}, "sites": [["Ba", "4i", 0, 0, 0.3544], ["Cu", "2a", 0, 0, 0], ["O", "2d", 0.5, 0, 0.5], ["O", "4i", 0, 0, 0.1469]], "relaxed_in": "r²SCAN", "starting_structure": "a calculated one from the Materials Project"}, "ground_state": {"method": "r²SCAN", "program": "our DFT code", "energy_above_hull_meV_per_atom": 0, "magnetic_order": "antiferromagnetic"}, "notes_on_the_results": {"notes": ["The remaining notes are on the crystal's structure and ground state.", "Without a U, the gap in r²SCAN of a compound with moments on an open d shell can be several times too narrow."]}, "run_times": {"this_property": ["Our DFT code, PBEsol+U DFPT permittivity and Born charges with their ground state (12 atoms, 160 k-points, 640-point k-mesh for the field's response in a reduced basis, spin-polarised): 9.0 min on 16 vCPUs (AMD EPYC).", "pydefect, image-charge correction: 2 s on 4 vCPUs (Intel Xeon).", "Its runs, timed or not, include those on its reference."]}}